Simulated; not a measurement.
{"formula": "Cs2LaCu3F12", "space_group": "R-3m", "property": "band gap", "method": {"name": "HSE06, without phonons or spin–orbit coupling", "program": "dft", "known_error": "In our tests HSE06 and r²SCAN disagreed on which magnets are half-metals, as on Co₂MnSi and Co₂FeSi, and we have no test of one spin's gap against measurement."}, "notes": ["HSE06 exaggerates a metal's splitting of the spins, and can make a half-metal of one that really has no such gap, or no moments.", "The calculation keeps the crystal's symmetry, so it could miss a gap that needs orbitals or charges to order, or atoms to pair.", "The remaining notes are on the crystal's structure and ground state.", "Without a U, r²SCAN can turn an insulating oxide or halide with moments into a metal.", "r²SCAN can give a metal moments that are too large, or that the real one lacks, and can choose the wrong order."], "caution": "The crystal's structure or ground state is in some doubt; see the notes after the results.", "values": {"band_gap_eV": 0.0, "gap_of_one_spin_eV": 7.41}, "structure": {"cell": {"a": 7.664, "c": 16.67}, "sites": [["Cs", "6c", 0, 0, 0.3922], ["La", "3a", 0, 0, 0], ["Cu", "9d", 0.5, 0, 0.5], ["F", "18h", 0.1206, 0.8794, 0.152], ["F", "18h", 0.1701, 0.8299, 0.9466]], "relaxed_in": "r²SCAN", "starting_structure": "a calculated one from the Alexandria database"}, "ground_state": {"method": "r²SCAN", "program": "dft", "energy_above_hull_meV_per_atom": 36, "band_gap_eV": 0.0, "magnetic_order": "ferromagnetic", "kind_of_order_is_decided_in_this_method": false}, "notes_on_the_results": {"notes": ["The bands touch, cross or nearly do, so any gap is under 0.05 eV.", "The band edges aren't followed once the gap has closed, so how far the bands overlap or have crossed is unknown.", "It is a half-metal in HSE06: the majority spin has a gap of 7.41 eV, with the Fermi level about 1.4 eV above the gap's lower edge.", "In r²SCAN it is a half-metal too.", "The remaining notes are on the crystal's structure and ground state.", "The magnetic order is undecided, since the lowest states are too close to rank with confidence."]}, "run_times": {"this_property": ["HSE06 single point with band energies (18 atoms, 4×4×4 k-mesh, bands at 5 k-points, spin-polarised): 1.8 min on 16 vCPUs (Intel Xeon).", "HSE06 single point with band energies (18 atoms, 4×4×4 k-mesh, bands at 5 k-points, spin-polarised): 80 s on 32 vCPUs (Intel Xeon).", "PBEsol+U single point, 2 runs (18 atoms, 2×2×2 k-mesh, spin-polarised): 6 to 8 s each on 4 vCPUs (Intel Xeon).", "PBEsol+U search for the lowest filling of the orbitals (18 atoms, 2×2×2 k-mesh, spin-polarised, light settings): 25 s on 4 vCPUs (Intel Xeon).", "Together these used 74 vCPU-minutes."]}}